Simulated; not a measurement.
{"formula": "Ti5Co4Ga", "space_group": "P4/mmm", "property": "magnetic ground state among collinear orders", "method": {"name": "r²SCAN", "program": "dft", "known_error": "On metals of V to Ni other than oxides and halides in our tests, it told rightly whether a magnet has a net moment or is an antiferromagnet in 82 of 96, made strong magnets' net moments 14% too large on average, and gave moments to 13 of 22 that have no magnetic order. Its competing phases and elements may have used any of our builds. Put on one zero, their energies agreed within 0.13 meV per atom in nine of ten, but about one magnetic run in fifty ended in another state."}, "notes": ["The moments are spins alone, and a site's is that within a sphere whose radius is about 0.4 of its atom's shortest bond.", "A label such as Ti1 counts that element's sites, in the structure's order.", "The polarisation is averaged over about 0.1 eV.", "Moments that are too large can reverse the polarisation's sign, as they do in iron.", "r²SCAN puts the magnetic metals Cr, Fe and Co too low in energy beside many of their compounds, so one that has been made can seem unstable, most of all where that element is among its competing phases.", "In our tests r²SCAN made most magnetic metals' net moments too large, a few by over half. A weak moment can be several times too large, and even a large one may not be real."], "caution": "Some of these results are doubtful; see the notes after them.", "structure": {"cell": {"a": 3, "c": 15.337}, "sites": [["Ti", "1a", 0, 0, 0], ["Ti", "2g", 0, 0, 0.1943], ["Ti", "2g", 0, 0, 0.3883], ["Co", "2h", 0.5, 0.5, 0.0963], ["Co", "2h", 0.5, 0.5, 0.2903], ["Ga", "1d", 0.5, 0.5, 0.5]], "relaxed_in": "r²SCAN", "starting_structure": "a calculated one from the Alexandria database"}, "values": {"magnetic_order": "ferromagnetic", "kind_of_order_is_decided_in_this_method": true, "net_moment_μB_per_formula_unit": 4.66, "magnetisation_T": 0.39, "site_moments_μB": {"Ti1": -0.3, "Ti2": -0.28, "Ti3": 0.22, "Co1": 1.39, "Co2": 1.52}, "spin_polarisation_at_fermi_level_percent": 56, "list_of_orders": [{"order": "parallel spins", "energy_meV_per_magnetic_atom": 0}, {"order": "spins opposed in none of the Co1–Co1 pairs at 2.95 Å, none of the Co1–Co2 pairs at 2.98 Å, none of the Co1–Co1 pairs at 3.00 Å and all of the Co2–Co2 pairs at 6.42 Å", "energy_meV_per_magnetic_atom": 13.7}, {"order": "spins opposed in all of the Co1–Co1 pairs at 2.95 Å, none of the Co1–Co2 pairs at 2.98 Å, none of the Co1–Co1 pairs at 3.00 Å and none of the Co2–Co2 pairs at 6.42 Å", "energy_meV_per_magnetic_atom": 19.5}]}, "ground_state": {"method": "r²SCAN", "program": "dft", "energy_above_hull_meV_per_atom": 23}, "notes_on_the_results": {"notes": ["By their coarse meshes of k-points, the list's energies can be several meV off.", "The opposed moments on Ti are too small to count in the order's name, and over 0.5 μB they would make it ferrimagnetic.", "This is the lowest state found from 26 collinear starts. The list's distances and energies, per Co, are from rougher runs with fewer k-points, on the structure relaxed from parallel spins. With the two compared states relaxed and with the full k-points, the best other state lies 13.9 meV per Co higher. The list leaves out further states, from +32 up."]}}